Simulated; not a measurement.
{"formula": "TiTa3(PO4)6", "space_group": "P1", "property": "relaxed structure and formation energy", "method": {"name": "r²SCAN+U (U = 1.4 eV on Ti)", "program": "dft", "known_error": "On oxides and halides with a U in our tests, it missed measured formation enthalpies by 0.03 eV per atom and volumes by 1% on average. Its competing phases and elements may have used any of our builds. Put on one zero, their energies agreed within 0.13 meV per atom in nine of ten, but about one magnetic run in fifty ended in another state."}, "notes": ["A learned potential took the relaxation's first steps, and DFT finished it. No distortion of lower symmetry was looked for, except any that an order of spins or orbitals brings, so the crystal may be unstable against one.", "The values with spin–orbit coupling rest on a further run, with no atom moved and the spins started along c. All the others leave it out.", "The hull is built from a list of measured and predicted phases of these elements, in the same method. Most of those were relaxed by a learned potential and then loosely by DFT, which in a few left the potential's cell as it was.", "The energies of the metals with a U, and of O₂, F₂ and Cl₂, each have a shift that is fitted to measured formation enthalpies.", "A label such as Ta1 counts that element's sites, in the structure's order.", "The formation energy is relative to Ti's fitted energy, bcc Ta, black P (measured enthalpies usually start from red P or else from white P, which lies higher) and O₂'s fitted energy.", "Our list of phases has no other structure of this formula, so none was compared.", "In our tests on six oxides and oxyhalides of Ti or V with one d electron, the gap in r²SCAN with a U was 0.1 to 0.7 eV too narrow in three, but about 0.8 too wide in the three whose measured gaps are only 0.1 to 0.2 eV.", "r²SCAN+U can choose the wrong magnetic order, or give one to a crystal that really has none.", "A U can give moments to a compound with one d electron that really has none, as it does the metal SrVO₃, and VO₂, whose ions really pair.", "With a U, an order of the d orbitals can distort a crystal far more than it really does."], "caution": "Some of these results are doubtful; see the notes after them.", "values": {"formation_energy_eV_per_atom": -2.827, "energy_above_hull_meV_per_atom": 0, "band_gap_eV": 1.19, "gap_is_direct": false, "least_direct_gap_eV": 1.2, "density_g_per_cm3": 3.98, "volume_Å3_per_atom": 14.23, "magnetic_order": "ferromagnetic", "kind_of_order_is_decided_in_this_method": false, "net_moment_μB_per_formula_unit": 1.0, "formation_energy_with_spin_orbit_eV_per_atom": -2.826, "band_gap_with_spin_orbit_eV": 1.11, "dimensions_of_bonding": 3, "is_polar": true, "nearest_neighbours_Å": {"P–O": 1.48, "Ta–O": 1.94, "Ti–O": 1.99}, "neighbours": {"Ti": "6 O at 1.99 to 2.05 Å [TiO₆ octahedron, angles 87 to 94°]", "Ta1, Ta2 and Ta3": "6 O at 1.94 to 1.99 Å [TaO₆ octahedron]", "P1, P2, P3, P4, P5 and P6": "4 O at 1.48 to 1.55 Å", "O1, O2, O8, O17, O23 and O24": "1 P at 1.48 to 1.49 Å and 1 Ti at 1.99 to 2.05 Å (P–O–Ti 147 to 153°)", "O3, O4, O5, O6, O7, O9, O10, O11, O12, O13, O14, O15, O16, O18, O19, O20, O21 and O22": "1 P at 1.54 to 1.55 Å and 1 Ta at 1.94 to 1.99 Å (P–O–Ta 152 to 162°)"}, "lowest_mixture_of_other_formulas": [{"formula": "TiTa(PO4)3", "space_group": "R3c", "share_of_atoms": 0.5, "formation_energy_eV_per_atom": -2.84, "structure_is_from": "the Materials Project"}, {"formula": "TaO(PO4)", "space_group": "Pnma", "share_of_atoms": 0.412, "formation_energy_eV_per_atom": -2.917, "structure_is_from": "the Materials Project"}, {"formula": "P2O5", "space_group": "Pnma", "share_of_atoms": 0.082, "formation_energy_eV_per_atom": -2.224, "structure_is_from": "the Materials Project"}, {"formula": "P", "share_of_atoms": 0.006}], "energy_above_that_mixture_meV_per_atom": -23}, "structure": {"cell": {"a": 8.674, "b": 8.681, "c": 8.935, "alpha": 90.17, "beta": 118.78, "gamma": 119.96}, "sites": [["Ti", "1a", 0, 0, 0], ["Ta", "1a", 0.0007, 0.4995, 0.4998], ["Ta", "1a", 0.5689, 0.2837, 0.852], ["Ta", "1a", 0.5692, 0.7844, 0.3498], ["P", "1a", 0.0673, 0.3935, 0.1716], ["P", "1a", 0.0683, 0.1753, 0.6795], ["P", "1a", 0.5015, 0.1079, 0.1752], ["P", "1a", 0.5064, 0.8913, 0.6811], ["P", "1a", 0.7836, 0.6737, 0.1735], ["P", "1a", 0.7883, 0.6131, 0.6794], ["O", "1a", 0.0561, 0.1583, 0.8396], ["O", "1a", 0.0558, 0.217, 0.1468], ["O", "1a", 0.0721, 0.4373, 0.341], ["O", "1a", 0.0899, 0.3568, 0.6435], ["O", "1a", 0.2667, 0.1903, 0.7069], ["O", "1a", 0.2746, 0.5639, 0.2001], ["O", "1a", 0.287, 0.7307, 0.6411], ["O", "1a", 0.3152, 0.0958, 0.1545], ["O", "1a", 0.4932, 0.928, 0.2], ["O", "1a", 0.5054, 0.8605, 0.5104], ["O", "1a", 0.5178, 0.0742, 0.7072], ["O", "1a", 0.5211, 0.1376, 0.0129], ["O", "1a", 0.6301, 0.4939, 0.01], ["O", "1a", 0.633, 0.4415, 0.706], ["O", "1a", 0.6399, 0.7109, 0.1994], ["O", "1a", 0.6502, 0.6402, 0.5069], ["O", "1a", 0.6803, 0.8964, 0.844], ["O", "1a", 0.7116, 0.2695, 0.3456], ["O", "1a", 0.8701, 0.0081, 0.5071], ["O", "1a", 0.8778, 0.3835, 0.0092], ["O", "1a", 0.9014, 0.6303, 0.3424], ["O", "1a", 0.917, 0.5592, 0.6466], ["O", "1a", 0.9397, 0.7852, 0.8403], ["O", "1a", 0.9412, 0.837, 0.1536]], "relaxed_in": "r²SCAN+U (U = 1.4 eV on Ti)", "before_relaxation": {"source": "a guess, made by putting other elements into another crystal's structure, and relaxing or resizing it with learned potentials", "space_group": "R3", "cell": {"a": 8.685, "c": 22.126}, "sites": [["Ti", "3a", 0, 0, 0], ["Ta", "3a", 0, 0, 0.2164], ["Ta", "3a", 0, 0, 0.5006], ["Ta", "3a", 0, 0, 0.7162], ["P", "9b", 0.002, 0.2801, 0.1067], ["P", "9b", 0.0043, 0.7171, 0.6089], ["O", "9b", 0.0276, 0.8279, 0.2655], ["O", "9b", 0.0307, 0.8328, 0.553], ["O", "9b", 0.0331, 0.2031, 0.7646], ["O", "9b", 0.0392, 0.2006, 0.052], ["O", "9b", 0.1619, 0.4668, 0.118], ["O", "9b", 0.1669, 0.4689, 0.8302], ["O", "9b", 0.1678, 0.7008, 0.6179], ["O", "9b", 0.1686, 0.7013, 0.3303]]}}, "notes_on_the_results": {"notes": ["The crystal's structure is within 0.1 Å of space group R3.", "The crystal's relaxation began in space group R3 with 34 atoms in the primitive cell, and didn't keep that symmetry.", "Through its 6 O, Ti shares corners with 6 P. Through its 6 O, each Ta shares corners with 6 P. Through its 4 O, each P shares corners with 1 Ti and 3 Ta.", "The relaxed crystal is itself among the listed phases, one built by analogy with a form of TiNb₃P₆O₂₄.", "The magnetic order is undecided, since the lowest states are too close to rank with confidence. The spins lie 8.7 Å or more apart and hardly couple, so they would be paramagnetic at all but the lowest temperatures.", "Occupations of the d shells' natural orbitals, out of 1 for each spin, with U = 1.4 eV on Ti: Ti, majority 0.97, 0.20, 0.18, 0.10, 0.09 and minority 0.19, 0.18, 0.08 × 2, 0.06.", "The electrons with a U may settle in several states, and this is the lowest that a search found in this cell. The orbitals with a U have less symmetry than the starting structure, and the atoms were free to follow.", "The band gap is indirect, from the zone-boundary point k = (0, 0.5, 0) to the zone-boundary point k = (0, 0, 0.5). Both edges of the gap belong to the majority spin. The least direct gap within one spin lies at the zone-boundary point k = (0, 0, 0.5). Here k is in the reciprocal axes of the conventional cell."]}, "run_times": {"relaxation_and_ground_state": ["The learned potential PET-MAD, first guess at the structure, which DFT may not use (34 atoms): 17 s on 4 vCPUs (AMD EPYC).", "r²SCAN+U single point, 18 runs: from 10 s (34 atoms, 3×3×3 k-mesh, light settings) to 7.4 min (68 atoms, 60 k-points, spin-polarised) on 16 vCPUs (AMD EPYC), summing to 19 min.", "r²SCAN+U search for the lowest filling of the orbitals, 3 runs (34 atoms, spin-polarised, light settings): from 70 s (8 k-points) to 5.4 min (9 k-points) on 4 vCPUs (AMD EPYC), summing to 11 min.", "r²SCAN+U relaxation, 5 runs (34 atoms, spin-polarised): from 2.7 min (48 k-points, 5 steps) to 5.8 min (3×3×3 k-mesh, 21 steps) on 16 vCPUs (AMD EPYC), summing to 21 min.", "r²SCAN+U single point with band energies, 3 runs (34 atoms, spin-polarised): from 42 s (3×3×3 k-mesh, bands at 14 k-points) to 3.2 min (120 k-points, bands at 120 k-points) on 16 vCPUs (AMD EPYC), summing to 6.9 min.", "r²SCAN+U+SOC single point with band energies (34 atoms, 3×3×3 k-mesh, bands at 14 k-points): 8.9 min on 16 vCPUs (AMD EPYC).", "Together these used 16 vCPU-hours."]}}